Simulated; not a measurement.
{"formula": "Ba4AgTi3O12", "space_group": "Im-3m", "property": "Bader charges", "method": {"name": "r²SCAN, with Bader's analysis of the density", "program": "our DFT code", "known_error": "In our tests on over 100 crystals, our DFT code's and VASP's mean charges of an element differed by 0.01 e in the median, and by about 0.3 e at most, in perchlorates, where our DFT code's match a calculation with all the electrons."}, "notes": ["Sites are numbered by element in the order of the structure's list, and are given only where an element's atoms differ by 0.05 e or more.", "A Bader charge is not an oxidation state: in a salt it's usually smaller, and in an alloy it also counts how the atoms share the space.", "Our own script averages the atoms' charges, and gives any maximum of the density on a bond between two like atoms of a non-metal or metalloid to those atoms.", "Electrons between the atoms, as in an electride, count as an atom's unless the density has a maximum there."], "caution": "The crystal's structure or ground state is in some doubt; see the notes after the results.", "structure": {"cell": {"a": 8.056}, "sites": [["Ag", "2a", 0, 0, 0], ["Ba", "8c", 0.25, 0.25, 0.25], ["Ti", "6b", 0, 0.5, 0.5], ["O", "12d", 0.25, 0, 0.5], ["O", "12e", 0.2607, 0, 0]], "relaxed_in": "r²SCAN", "starting_structure": "a calculated one from the Alexandria database"}, "values": {"mean_charges_e": {"Ag": 1.35, "Ba": 1.59, "Ti": 2.3, "O": -1.22}, "charges_of_unlike_sites_e": {"O1": -1.29, "O2": -1.14}, "mean_basin_volumes_Å3": {"Ag": 11.5, "Ba": 20.6, "Ti": 7.0, "O": 12.2}}, "ground_state": {"method": "r²SCAN", "program": "our DFT code", "energy_above_hull_meV_per_atom": 66, "magnetic_order": "none"}, "notes_on_the_results": {"notes": ["The remaining notes are on the crystal's structure and ground state.", "The ground state's Fermi level lies about 1.0 eV below a gap of about 1.9 eV, with 3 holes between them for every 20 atoms.", "By the formula's charges, there are holes on its Ag or its anions, which r²SCAN may spread too far. So the real crystal may have moments or a gap, as most other salts with such holes do in our calculations."]}, "run_times": {"this_property": ["Our DFT code, r²SCAN single point with Bader charges (20 atoms, 8×8×8 k-mesh): 37 s on 4 vCPUs (Intel Xeon)."]}}